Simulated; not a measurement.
{"formula": "KTlSiS3", "space_group": "C2/m", "property": "spin–orbit splittings at the band edges", "method": {"name": "r²SCAN with spin–orbit coupling", "program": "dft", "known_error": "In our tests on 11 semiconductors with no atom heavier than tellurium, r²SCAN's split-off energies were typically 5% under the measured ones (in Carrier and Wei, arXiv:cond-mat/0403409), while its gaps are usually too narrow, and its spin splittings have had only one test against measurement (Sakano et al., arXiv:1205.3005)."}, "notes": ["The bands, and so the gap, were made self-consistent with spin–orbit coupling, with no atom moved.", "The crystal has an inversion, which with time reversal keeps every level twofold, so no band's spins are split.", "Coordinates of k are in the reciprocal axes of the conventional cell.", "The remaining notes are on the crystal's structure and ground state.", "The gap in r²SCAN+rVV10 is typically 20 to 30% too narrow, by our tests."], "values": {"r²SCAN_gap_without_the_coupling_eV": 2.54, "r²SCAN_gap_with_the_coupling_eV": 2.47, "valence_top_at": "zone-boundary point k = (0.5, 0.5, 0)", "conduction_bottom_at": "zone-boundary point k = (0, 0, 0.5)", "valence_spin_splitting_meV": 0, "valence_spin_splitting_coefficient_α_eV_Å": 0, "conduction_spin_splitting_meV": 0, "conduction_spin_splitting_coefficient_α_eV_Å": 0}, "structure": {"cell": {"a": 12.579, "b": 6.614, "c": 9.118, "beta": 123.18}, "sites": [["K", "4i", 0.1997, 0, 0.8186], ["Tl", "4i", 0.399, 0, 0.6071], ["Si", "4i", 0.1124, 0, 0.1798], ["S", "4g", 0, 0.2443, 0], ["S", "4i", 0.1064, 0, 0.4035], ["S", "4i", 0.2948, 0, 0.2268]], "relaxed_in": "r²SCAN+rVV10", "starting_structure": "a calculated one from the Open Quantum Materials Database"}, "ground_state": {"method": "r²SCAN+rVV10", "program": "dft", "energy_above_hull_meV_per_atom": 0, "magnetic_order": "none"}, "notes_on_the_results": {"notes": ["Without the coupling, neither edge is a threefold level that lies clear of the other bands, so no split-off energy is given.", "The remaining notes are on the crystal's structure and ground state.", "The crystal's relaxation began in space group P-1 with 12 atoms in the primitive cell, and ended within 0.03 Å of the higher symmetry of space group C2/m."]}, "run_times": {"this_property": ["r²SCAN single point (12 atoms, 40 k-points): 13 s on 4 vCPUs (Intel Xeon).", "r²SCAN single point (12 atoms, 140 k-points): 10 s on 16 vCPUs (Intel Xeon).", "r²SCAN single point with band energies, 2 runs (12 atoms, 40 k-points): 13 s (bands at 82 k-points) and 15 s (bands at 155 k-points) on 16 vCPUs (Intel Xeon).", "r²SCAN+SOC single point with band energies (12 atoms, 40 k-points, with a search for the band edges over many further k-points): 15 s on 16 vCPUs (Intel Xeon).", "Together these used 15 vCPU-minutes."]}}